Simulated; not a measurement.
{"formula": "Cu2SnS3", "space_group": "Cc", "property": "surface energy and work function", "of": {"face": "(0 1 0)", "terminations": ["S, with 2 Cu at 0.12 Å beneath it as cut", "CuSnS2, with CuSnS2 at 2.01 Å beneath it as cut"]}, "method": {"name": "r²SCAN on a slab", "program": "dft", "known_error": "In our r²SCAN tests, work functions were 0.2 eV too low on average and up to 0.7 (37 faces of 16 crystals), and five elements' mean surface energies within 21% of measurement; compounds' are untested."}, "notes": ["The surface stress is rough: in our test on one face of a metal, it went from 0.8 to 1.9 N/m with the mesh and the thickness.", "The cut breaks 7.2 Cu–S (2.29 to 2.33 Å) and 2.4 Sn–S (2.41 Å) bonds per nm², for the two new faces together.", "The slab's two sides differ, so its energy and stress are their means, and any pair of numbers is in the order of the terminations.", "The slab is bare and stoichiometric. A learned potential (PET-OMat) chose its cut and starting positions, from which r²SCAN relaxed it, with its middle held. A reconstruction may have been missed, and no other thickness was tried.", "The values leave out spin–orbit coupling.", "The remaining notes are on the crystal's structure and ground state.", "r²SCAN puts Cu's and Ag's filled d levels too high, so such a compound's gap is typically 0.6 to 1.1 eV too narrow, and can close."], "structure": {"cell": {"a": 6.642, "b": 11.503, "c": 6.664, "beta": 109.65}, "sites": [["Cu", "4a", 0, 0.0816, 0], ["Cu", "4a", 0.0091, 0.2478, 0.4991], ["Sn", "4a", 0.0205, 0.4071, 0.0164], ["S", "4a", 0.3707, 0.0904, 0.1166], ["S", "4a", 0.3752, 0.2608, 0.6348], ["S", "4a", 0.4056, 0.4154, 0.135]], "relaxed_in": "r²SCAN", "starting_structure": "a measured one from the Crystallography Open Database", "slab": {"atoms": 24, "thickness_A": 11.5, "surface_cell": {"a": 6.64, "b": 6.66, "gamma": 109.6}}}, "values": {"mean_surface_energy_J_per_m2": 0.44, "work_function_eV": [5.57, 5.23], "mean_tensile_surface_stress_averaged_over_directions_N_per_m": 0.5, "outer_atoms_move_out_from_slab_middle_A": [{"S": 0.01}, {"Cu": -0.53, "S": -0.02, "Sn": 0.31}]}, "ground_state": {"method": "r²SCAN", "program": "dft", "energy_above_hull_meV_per_atom": 19, "magnetic_order": "none"}, "run_times": {"this_property": ["The learned potential PET-OMat, first guess at the structure, which DFT may not use (12 atoms): 10 s on 4 vCPUs (AMD EPYC).", "The learned potential PET-OMat, screening and relaxations of candidate slabs, 3 runs (at most 112 atoms): from 60 s (1 face) to 5.7 min (14 faces) on 16 vCPUs (AMD EPYC), summing to 8.0 min.", "r²SCAN relaxation in a fixed cell, 4 runs (cell with vacuum, 5 steps): from 2.9 min (24 atoms, 36 k-points) to 11 min (48 atoms, 18 k-points) on 16 vCPUs, summing to 25 min.", "r²SCAN single point, 8 runs: from 32 s (12 atoms, 891 k-points) to 5.8 min (48 atoms, 45 k-points, cell with vacuum) on 16 vCPUs, summing to 19 min.", "r²SCAN single point with band energies, 2 runs (cell with vacuum): 4.0 min (24 atoms, 81 k-points, bands at 20 k-points) and 17 min (48 atoms, 45 k-points, bands at 17 k-points) on 16 vCPUs (AMD EPYC).", "Together these used 19 vCPU-hours.", "These runs were for 4 cuts of its faces together."]}}